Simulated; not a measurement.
{"formula": "AlTeI", "space_group": "C2/m", "property": "relaxed structure and formation energy", "method": {"name": "r²SCAN+rVV10", "program": "our DFT code", "known_error": "On crystals of molecules or chains in our tests, it missed measured formation enthalpies by 0.07 eV per atom and volumes by 3% on average. Its competing phases and elements may have used any of our builds. Put on one zero, their energies agreed within 0.13 meV per atom in nine of ten, but about one magnetic run in fifty ended in another state."}, "notes": ["A learned potential took the relaxation's first steps, and DFT finished it. No distortion of lower symmetry was looked for, except any that an order of spins or orbitals brings, so the crystal may be unstable against one.", "The values with spin–orbit coupling rest on a further run, with no atom moved. All the others leave it out. In our tests on six compounds, our DFT code and VASP differed by 0.01 eV per atom on average in the coupling's effect on the formation energy.", "The hull is built from a list of measured and predicted phases of these elements, in the same method. Most of those were relaxed by a learned potential and then loosely by DFT, which in a few left the potential's cell as it was.", "The formation energy is relative to fcc Al, trigonal Te and solid I₂.", "The gap in r²SCAN+rVV10 is typically 20 to 30% too narrow, by our tests.", "With spin–orbit coupling a gap in r²SCAN+rVV10 is usually too narrow, so it needn't be nearer the real one than the gap without."], "caution": "Some of these results are doubtful; see the notes after them.", "values": {"formation_energy_eV_per_atom": -0.643, "energy_above_hull_meV_per_atom": 0, "cohesive_energy_eV_per_atom": 3.21, "band_gap_eV": 2.03, "gap_is_direct": false, "least_direct_gap_eV": 2.04, "density_g_per_cm3": 4.33, "volume_Å3_per_atom": 36.0, "magnetic_order": "none", "formation_energy_with_spin_orbit_eV_per_atom": -0.629, "band_gap_with_spin_orbit_eV": 1.76, "least_direct_gap_with_spin_orbit_eV": 1.78, "dimensions_of_bonding": 1, "is_polar": false, "nearest_neighbours_Å": {"Al–I": 2.49, "Al–Te": 2.67}, "neighbours": {"Al": "1 I at 2.49 Å and 3 Te at 2.67 Å [AlITe₃ tetrahedron, angles 101 to 117°]", "Te": "3 Al at 2.67 Å", "I": "1 Al at 2.49 Å"}, "shortest_distances_of_other_pairs_Å": {"Al–Al": 3.38}, "lowest_mixture_of_other_formulas": [{"formula": "Al2Te3", "space_group": "P2_1/c", "share_of_atoms": 0.556, "formation_energy_eV_per_atom": -0.526, "structure_is_from": "the Materials Project"}, {"formula": "AlI3", "space_group": "P2_1/c", "share_of_atoms": 0.444, "formation_energy_eV_per_atom": -0.735, "structure_is_from": "the Materials Project"}], "energy_above_that_mixture_meV_per_atom": -24}, "structure": {"cell": {"a": 15.745, "b": 4.131, "c": 7.413, "beta": 116.35}, "sites": [["Al", "4i", 0.1798, 0, 0.0552], ["Te", "4i", 0.3686, 0, 0.1987], ["I", "4i", 0.1162, 0, 0.3092]], "relaxed_in": "r²SCAN+rVV10", "before_relaxation": {"source": "a calculated one from the Open Quantum Materials Database", "space_group": "C2/m", "cell": {"a": 16.371, "b": 4.174, "c": 7.771, "beta": 97.97}, "sites": [["Al", "4i", 0.1774, 0, 0.0599], ["Te", "4i", 0.3415, 0, 0.1618], ["I", "4i", 0.0879, 0, 0.2969]]}}, "repeats": [{"of": "relaxation and ground state", "report": ["VASP relaxed AlTeI again in r²SCAN+rVV10, from our DFT code's structure but with its own starting spins, with VASP's own PAW files and energies of the elements. Our DFT code's values are in brackets.", "It has space group C2/m, with a = 15.771 Å (15.745 Å), b = 4.133 Å (4.131 Å), c = 7.428 Å (7.413 Å), β = 116.22° (116.35°), and no atom shifted by more than 0.005 Å within the cell.", "Formation energy: −0.641 eV per atom (−0.643).", "Volume: 36.20 Å³ per atom (36.00).", "Gap: 2.03 eV (2.03)."], "run_times": {"this_calculation": ["The learned potential PET-OMat, finite-difference Hessian to precondition DFT's relaxation, 2 runs (6 atoms): 9 s each on 4 vCPUs (Intel Xeon)."]}}], "notes_on_the_results": {"notes": ["The crystal's relaxation moved far from the starting structure.", "Through its 3 Te and 1 I, Al shares edges with 2 Al, and corners with 2 Al (Al–Te–Al 101°).", "The strongest bonds, judged by their lengths, form chains, and the shortest contact between those is Te–I at 4.11 Å.", "Another structure of this formula, one built by analogy with a form of InTeI, in space group P2_1/c, lies 5 meV per atom below the crystal, which counts as a tie, and has nearly the same volume.", "No moments survive from a start with parallel spins.", "The band gap is indirect, from Γ to the zone-boundary point k = (1, 0, 0). The least direct gap lies at Γ. Here k is in the reciprocal axes of the conventional cell."]}, "run_times": {"relaxation_and_ground_state": ["The learned potential PET-MAD, first guess at the structure, which DFT may not use (6 atoms): 12 s on 4 vCPUs (AMD EPYC).", "Our DFT code, r²SCAN+rVV10 single point, 2 runs (6 atoms): 4 s (36 k-points) and 12 s (48 k-points, spin-polarised) on 4 vCPUs.", "Our DFT code, r²SCAN+rVV10 relaxation, 2 runs (6 atoms, 48 k-points): 10 s (2 steps) and 33 s (13 steps) on 4 vCPUs (Intel Xeon).", "Our DFT code, r²SCAN+rVV10 relaxation (6 atoms, 200 k-points, 5 steps): 18 s on 16 vCPUs (Intel Xeon).", "Our DFT code, r²SCAN+rVV10 single point with band energies, 2 runs (6 atoms, 48 k-points): 9 s (bands at 10 k-points) and 19 s (bands at 91 k-points) on 4 vCPUs (Intel Xeon).", "Our DFT code, r²SCAN+rVV10+SOC single point with band energies, 2 runs (6 atoms, 36 k-points): 4 s (bands at 10 k-points) and 6 s (with a search for the band edges over many further k-points) on 16 vCPUs (AMD EPYC).", "Together these used 14 vCPU-minutes."]}}